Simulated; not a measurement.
{"formula": "Ca2ScAlSe5", "space_group": "Cmc2_1", "property": "effective masses", "method": {"name": "r²SCAN without spin–orbit coupling or phonons, as the bare bands' conductivity masses, averaged over each edge's carriers at 300 K", "program": "The DFT code and BoltzTraP2 26.3.1", "known_error": "In our tests against HSE06 with spin–orbit coupling, r²SCAN's mean masses were 8% off for the electrons of 12 semiconductors and 13% off for the holes of nine, which were mostly too light."}, "notes": ["A carrier's mass is the harmonic mean over directions.", "The distance to the next band is the least at one k-point, among the states within 0.1 eV of the edge.", "Coordinates of k are in the reciprocal axes of the conventional cell.", "The remaining notes are on the crystal's structure and ground state.", "The gap in r²SCAN is typically 20 to 30% too narrow, by our tests."], "values": {"electron_mass_mₑ": 0.63, "electron_masses_by_direction_mₑ": {"along a": 0.32, "along c": 0.78, "along b": 2.6}, "electron_density_of_states_mass_mₑ": 0.8, "effective_density_of_conduction_states_at_300_K_per_cm3": 1.8e+19, "conduction_bottom_at": "zone-boundary point k = (0, 1, 0)", "distance_to_the_next_conduction_band_eV": 0.28, "hole_mass_mₑ": 1.1, "hole_masses_by_direction_mₑ": {"along c": 0.89, "along a": 1.1, "along b": 1.5}, "hole_density_of_states_mass_mₑ": 1.1, "effective_density_of_valence_states_at_300_K_per_cm3": 2.7e+19, "valence_top_at": "Γ", "distance_to_the_next_valence_band_eV": 0.01}, "structure": {"cell": {"a": 3.927, "b": 17.604, "c": 12.599}, "sites": [["Ca", "4a", 0, 0.1137, 0], ["Ca", "4a", 0, 0.1291, 0.351], ["Sc", "4a", 0, 0.2094, 0.6434], ["Al", "4a", 0, 0.4393, 0.2423], ["Se", "4a", 0, 0.0474, 0.6325], ["Se", "4a", 0, 0.2888, -0.0012], ["Se", "4a", 0, 0.309, 0.2967], ["Se", "4a", 0, 0.3573, 0.6699], ["Se", "4a", 0, 0.4977, 0.9044]], "relaxed_in": "r²SCAN", "starting_structure": "a calculated one from the Alexandria database"}, "ground_state": {"method": "r²SCAN", "program": "dft", "energy_above_hull_meV_per_atom": 34, "magnetic_order": "none"}, "run_times": {"this_property": ["r²SCAN single point with band energies, 6 runs (18 atoms, 24 k-points): from 19 s (bands at 34 k-points) to 1.7 min (bands at 320 k-points) on 16 vCPUs (AMD EPYC), summing to 5.2 min.", "BoltzTraP2, band interpolation and Boltzmann transport (18 atoms, 8 bands, 397 irreducible k-points): 11 s on 4 vCPUs (AMD EPYC).", "Together these used 84 vCPU-minutes."]}}